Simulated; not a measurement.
{"formula": "Ti2VO5", "space_group": "C2/c", "property": "refractive index and optical absorption", "method": {"name": "r²SCAN+U by independent particles, moved to HSE06's gap, without excitons, local fields, phonons or spin–orbit coupling", "program": "dft", "known_error": "We have no test on magnets, and in our tests on 54 other crystals with direct gaps over 1.2 eV, it missed the refractive index measured below the gap by 3% on average."}, "notes": ["In a magnet one shift for all transitions is crude, and those within an ion's own shell, which colour many such crystals, are missing.", "HSE06 can hold up moments and open a false gap in a compound that is really a metal, as many with one d electron or a mixed valence are.", "The onsets share the error of HSE06's gap. In our tests on seven magnetic oxides of Ti or V, HSE06's gap was 0.9 to 2.2 eV wider than the measured one.", "The remaining notes are on the crystal's structure and ground state.", "In our tests on oxides, the gap in r²SCAN with a U missed measured ones by 0.5 eV on average, and was about as often too wide as too narrow.", "r²SCAN+U can choose the wrong magnetic order, or give one to a crystal that really has none."], "values": {"refractive_index_at_long_wavelengths": 2.88, "electronic_permittivity": 8.29, "refractive_index_at_589_nm": 2.22, "refractive_index_at_589_nm_by_polarisation": {"at 6° from b": 1.81, "nearly perpendicular to the bc plane": 2.52, "at 10° from c": 2.36}, "birefringence_at_long_wavelengths": 0.51, "birefringence_at_589_nm": 0.707, "abbe_number": null, "onset_of_direct_absorption_at_1_per_μm_eV": 1.27, "onset_above_band_gap_eV": 0.11, "onset_of_direct_absorption_at_10_per_μm_eV": 1.44, "direct_absorption_at_589_nm_per_μm": 29, "efficiency_of_an_ideal_solar_cell_0.5_μm_thick_by_direct_absorption_percent": 29.0}, "structure": {"cell": {"a": 10.082, "b": 5.119, "c": 7.095, "beta": 110.76}, "sites": [["Ti", "8f", 0.1321, 0.4853, 0.2159], ["V", "4a", 0, 0, 0], ["O", "4e", 0, 0.2132, 0.25], ["O", "8f", 0.0845, 0.3533, 0.9427], ["O", "8f", 0.1953, 0.1714, 0.6639]], "relaxed_in": "r²SCAN+U (U = 1.4 eV on Ti and 1 eV on V)", "starting_structure": "a calculated one from the Open Quantum Materials Database"}, "ground_state": {"method": "r²SCAN+U", "program": "dft", "energy_above_hull_meV_per_atom": 11, "magnetic_order": "antiferromagnetic"}, "notes_on_the_results": {"notes": ["Every transition is moved up by 0.60 eV, which makes the least direct gap 1.23 eV, as in HSE06. The band gap in HSE06 is 1.16 eV, and without phonons nothing is absorbed between the two.", "The transition across r²SCAN+U's least direct gap is weak: its Kane energy 2|p|²/m is 0.03 eV, as a mean over polarisations. No transition at that point up to 3.0 eV higher has a mean Kane energy of 1 eV.", "Some polarisation reaches 1 per μm at 1.25 eV, and at 1.38 eV all of them do, a spread of 0.13 eV.", "Up to 8 eV, the mean ε₂, smoothed, has peaks of 12 at 1.6 eV and 6.0 at 5.7 eV.", "Light of 589 nm lies above the direct gap, so the index there is the real part of a complex one, which we haven't tested and which can change fast with the wavelength. The mean index doesn't rise from 656 nm to 486, where it is 2.43 and 1.62, so it has no Abbe number.", "Sunlight (AM1.5G) offers 41.8 mA/cm² above the band gap of 1.16 eV, of which a film 500 nm thick on a mirror, with no reflection at its front, absorbs 36.4. With only the radiative loss of a perfect absorber with that gap, a film's efficiency would be 29.0%."]}, "run_times": {"this_property": ["HSE06 single point with band energies (32 atoms, 24 k-points, bands at 6 k-points, spin-polarised): 12 min on 16 vCPUs (Intel Xeon).", "r²SCAN+U single point with independent-particle optics, 2 runs (32 atoms, 120 k-points, spin-polarised): 3.5 min (1 k-point for the optics, 100 empty bands) and 86 min (141 empty bands) on 16 vCPUs (Intel Xeon).", "Together these used 27 vCPU-hours."]}}